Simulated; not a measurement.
{"formula": "Ra2AsCl", "space_group": "R-3m", "property": "spin–orbit splittings at the band edges", "method": {"name": "r²SCAN with spin–orbit coupling", "program": "dft", "known_error": "In our tests on 11 semiconductors with no atom heavier than tellurium, r²SCAN's split-off energies were typically 5% under the measured ones (in Carrier and Wei, arXiv:cond-mat/0403409), while its gaps are usually too narrow, and its spin splittings have had only one test against measurement (Sakano et al., arXiv:1205.3005)."}, "notes": ["The bands, and so the gap, were made self-consistent with spin–orbit coupling, with no atom moved.", "The crystal has an inversion, which with time reversal keeps every level twofold, so no band's spins are split.", "Coordinates of k are in the reciprocal axes of the conventional cell.", "The remaining notes are on the crystal's structure and ground state.", "Nearly all the compounds of Ra from which the hull is built are copies of like elements' compounds, so a missing competing phase is likelier than usual.", "The gap in r²SCAN+rVV10 is typically 20 to 30% too narrow, by our tests."], "values": {"r²SCAN_gap_without_the_coupling_eV": 1.4, "r²SCAN_gap_with_the_coupling_eV": 1.31, "valence_top_at": "zone-boundary point k = (0, 0.5, 1)", "conduction_bottom_at": "zone-boundary point k = (0, 0.5, 1)", "valence_spin_splitting_meV": 0, "valence_spin_splitting_coefficient_α_eV_Å": 0, "conduction_spin_splitting_meV": 0, "conduction_spin_splitting_coefficient_α_eV_Å": 0}, "structure": {"cell": {"a": 4.881, "c": 22.823}, "sites": [["Ra", "6c", 0, 0, 0.2557], ["As", "3a", 0, 0, 0], ["Cl", "3b", 0, 0, 0.5]], "relaxed_in": "r²SCAN+rVV10", "starting_structure": "a guess, made by putting other elements into another crystal's structure, with its cell estimated from like compounds, by learned potentials and a fit to DFT's volumes"}, "ground_state": {"method": "r²SCAN+rVV10", "program": "dft", "energy_above_hull_meV_per_atom": 0, "magnetic_order": "none"}, "notes_on_the_results": {"notes": ["Without the coupling, neither edge is a threefold level that lies clear of the other bands, so no split-off energy is given."]}, "run_times": {"this_property": ["r²SCAN single point, 2 runs (4 atoms): 9 s (64 k-points) and 15 s (256 k-points) on 4 vCPUs (Intel Xeon).", "r²SCAN single point with band energies, 3 runs (4 atoms, 64 k-points): from 3 s (bands at 6 k-points) to 5 s (bands at 48 k-points) on 4 vCPUs (AMD EPYC), summing to 12 s.", "r²SCAN+SOC single point with band energies (4 atoms, 64 k-points, with a search for the band edges over many further k-points): 15 s on 16 vCPUs (AMD EPYC).", "Together these used 6.4 vCPU-minutes."]}}